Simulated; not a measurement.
{"series": "on several surfaces: first WF₆ binds at X–H and loses F as HF; and in this step the grafted group loses F as HF to another X–H", "what_changes": "the surface", "about": "These values are gathered from the members' own records, and the series may have further members that aren't given here. A pair of members is compared in the methods that have both. The methods disagree on it if two put it in opposite orders, each by more than any stated margin, and it's otherwise too close to tell if one is within that margin. Signs are counted likewise. A percentage is null where the mean size is within the margin. Agreement between methods doesn't show that they're right.", "quantities": [{"quantity": "the barrier from the lowest earlier minimum on the surface to the saddle, in eV"}, {"quantity": "the largest rise on the whole way from the reactants to the products, any desorption included, in eV", "methods_and_checks": ["Plane-wave PAW DFT on slabs in VASP 6.6.1, with no zero-point terms. A learned potential proposed the structures, r²SCAN+rVV10 converged them, and any other method is a single point on those. This sort of step missed our check against measurements. Against 4 measured apparent activation energies, of silanes with silica's OH and of water with Al–CH₃, with zero-point terms added, r²SCAN+rVV10 was off by 0.27 eV on average (31% of their mean size), and too low in 2. On the same structures the error was 0.26 eV (30%) in HSE06-D3(BJ), 0.28 eV (33%) in rev-vdW-DF2, 0.48 eV (56%) in RPBE. Of 5 differences over 0.3 eV between those cases, r²SCAN+rVV10 had the right sign in 3, and was off by 0.45 eV (55%) on average. One reference was measured in supercritical CO₂, and one is our slope through two measured rates. No barrier of a metal precursor, or on a nitride, was checked. As a rough test of energies, one molecule's ligand exchanges in r²SCAN+rVV10 released this share of a whole cycle's measured heat, which includes the film's condensation: 72% for Al₂O₃. These checks, and any counts of repeated searches, are from calculations in our DFT code, another code. On our DFT code's structures for 81 cases, VASP's barriers and energies differed from that code's by a mean 0.016 eV in r²SCAN+rVV10 (1.4% of their mean size), by 0.009 eV or less in HSE06-D3(BJ) and RPBE (under 1%), and by 0.031 eV in rev-vdW-DF2 (3%). In the 38 quickest of 64 cases that were repeated whole, r²SCAN+rVV10's values differed by a median 0.013 eV (1%). But three of those searches ended with another path or site, and had values up to fourfold, or 1.5 eV, apart. RPBE has no dispersion term, so can put a state that dispersion binds, as it does a large adsorbed molecule, far too high. The methods' agreement is therefore also counted without it."], "members": [{"member": "hydroxylated monoclinic HfO₂(-111), with 2.3 terminal OH and 2.3 bridging OH per nm²", "r²SCAN+rVV10": 2.09, "HSE06-D3(BJ)": 1.91, "rev-vdW-DF2": 1.83, "RPBE": 1.35}, {"member": "hydroxylated monoclinic HfO₂(001), with 7.6 bridging OH per nm²", "note": "Its own record lists a doubt. Its largest rise ends at a product far above its lowest.", "r²SCAN+rVV10": 1.7, "HSE06-D3(BJ)": 1.44, "RPBE": 0.76}, {"member": "β-Si₃N₄(0001) with 6.0 NH₂ and 6.0 NH per nm²", "r²SCAN+rVV10": 1.71, "HSE06-D3(BJ)": 1.56, "rev-vdW-DF2": 1.68, "RPBE": 1.77}]}, {"quantity": "the reaction energy, in eV", "methods_and_checks": ["Plane-wave PAW DFT on slabs in VASP 6.6.1, with no zero-point terms. A learned potential proposed the structures, r²SCAN+rVV10 converged them, and any other method is a single point on those. This sort of step missed our check against measurements. Against 4 measured apparent activation energies, of silanes with silica's OH and of water with Al–CH₃, with zero-point terms added, r²SCAN+rVV10 was off by 0.27 eV on average (31% of their mean size), and too low in 2. On the same structures the error was 0.26 eV (30%) in HSE06-D3(BJ), 0.28 eV (33%) in rev-vdW-DF2, 0.48 eV (56%) in RPBE. Of 5 differences over 0.3 eV between those cases, r²SCAN+rVV10 had the right sign in 3, and was off by 0.45 eV (55%) on average. One reference was measured in supercritical CO₂, and one is our slope through two measured rates. No barrier of a metal precursor, or on a nitride, was checked. As a rough test of energies, one molecule's ligand exchanges in r²SCAN+rVV10 released this share of a whole cycle's measured heat, which includes the film's condensation: 72% for Al₂O₃. These checks, and any counts of repeated searches, are from calculations in our DFT code, another code. On our DFT code's structures for 81 cases, VASP's barriers and energies differed from that code's by a mean 0.016 eV in r²SCAN+rVV10 (1.4% of their mean size), by 0.009 eV or less in HSE06-D3(BJ) and RPBE (under 1%), and by 0.031 eV in rev-vdW-DF2 (3%). In the 38 quickest of 64 cases that were repeated whole, r²SCAN+rVV10's values differed by a median 0.013 eV (1%). But three of those searches ended with another path or site, and had values up to fourfold, or 1.5 eV, apart. RPBE has no dispersion term, so can put a state that dispersion binds, as it does a large adsorbed molecule, far too high. The methods' agreement is therefore also counted without it."], "members": [{"member": "hydroxylated monoclinic HfO₂(-111), with 2.3 terminal OH and 2.3 bridging OH per nm²", "r²SCAN+rVV10": 2.09, "HSE06-D3(BJ)": 1.91, "rev-vdW-DF2": 1.83, "RPBE": 1.35}, {"member": "hydroxylated monoclinic HfO₂(001), with 7.6 bridging OH per nm²", "note": "Its own record lists a doubt. Its largest rise ends at a product far above its lowest.", "r²SCAN+rVV10": 0.87, "HSE06-D3(BJ)": 0.69, "rev-vdW-DF2": 0.71, "RPBE": 0.33}, {"member": "β-Si₃N₄(0001) with 6.0 NH₂ and 6.0 NH per nm²", "r²SCAN+rVV10": 1.71, "HSE06-D3(BJ)": 1.56, "rev-vdW-DF2": 1.68, "RPBE": 1.77}], "agreement": {"margin": 0.03, "all methods but RPBE": {"on_each_member's_sign": {"agree": 3, "disagree": 0}, "on_each_pair's_order": {"agree": 3, "disagree": 0}}, "all methods": {"on_each_member's_sign": {"agree": 3, "disagree": 0}, "on_each_pair's_order": {"agree": 2, "disagree": 1}}, "HSE06-D3(BJ) against r²SCAN+rVV10": {"on_each_member's_sign": {"agree": 3, "disagree": 0}, "on_each_pair's_order": {"agree": 3, "disagree": 0}, "mean_difference": -0.17, "mean_absolute_difference_as_percent_of_the_mean_size": 10.9, "mean_absolute_difference_in_changes_between_members_as_percent_of_their_mean_size": 2.5}, "rev-vdW-DF2 against r²SCAN+rVV10": {"on_each_member's_sign": {"agree": 3, "disagree": 0}, "on_each_pair's_order": {"agree": 3, "disagree": 0}, "mean_difference": -0.15, "mean_absolute_difference_as_percent_of_the_mean_size": 9.6, "mean_absolute_difference_in_changes_between_members_as_percent_of_their_mean_size": 18.9}, "RPBE against r²SCAN+rVV10": {"on_each_member's_sign": {"agree": 3, "disagree": 0}, "on_each_pair's_order": {"agree": 2, "disagree": 1}, "mean_difference": -0.407, "mean_absolute_difference_as_percent_of_the_mean_size": 28.7, "mean_absolute_difference_in_changes_between_members_as_percent_of_their_mean_size": 65.6}}}]}